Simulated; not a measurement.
{"formula": "Lu3TlC", "space_group": "Pm-3m", "property": "optical response and colour of a metal", "method": {"name": "r²SCAN", "program": "dft", "known_error": "In our tests on 21 metals, its reflectance near 633 nm missed the measured one by 4 percentage points in the median, but by 19 to 28 in copper, TiN and AuAl₂, and in an earlier test by 38 in VN."}, "notes": ["The spectrum is that of independent particles, without local fields or spin–orbit coupling. The free electrons' damping isn't calculated, but taken as 0.1 eV. The transitions between bands are smeared by 0.1 eV, and their lifetimes, which would smooth peaks and dips, are left out.", "A reflectance is a flat surface's at normal incidence, and the colour is that of its mirror reflection in daylight. They and ε are means over polarisations. The film is free-standing and has that mean ε, and the sunlight is AM1.5G. The sphere is far smaller than the wavelength, and a value for a range is a mean over photon energy. The dip is the lowest clear local minimum from 390 to 750 nm, and its place is only rough."], "caution": "Some of these results are doubtful; see the notes after them.", "values": {"unscreened_plasma_energy_of_free_electrons_eV": null, "lowest_plasmon_eV": null, "interband_onset_eV": null, "reflectance_percent": {"450 nm": 41, "550 nm": 45, "633 nm": 49, "650 nm": 49}, "permittivity_at_633_nm": {"ε1": 9.6, "ε2": 20}, "dip_in_reflectance": {"wavelength_nm": 450, "reflectance_percent": 41}, "interband_ε2": {"0.5 eV": 22, "0.75 eV": 17, "1 eV": 14, "1.25 eV": 14, "1.5 eV": 15, "2 eV": 20, "3 eV": 18, "5 eV": 8.1}, "colour_CIELAB": {"L*": 73, "a*": 2, "b*": 4, "C*": 4}, "sunlight_absorbed_by_an_opaque_piece_percent": 54, "daylight_through_a_10_nm_film_percent": 26, "absorption_of_a_small_sphere_in_water_um2_per_um3": {"400 to 700 nm": 11, "700 to 1350 nm": 3.5}, "mean_interband_ε2_from_800_to_2500_nm": 16}, "structure": {"cell": {"a": 4.75}, "sites": [["Lu", "3c", 0, 0.5, 0.5], ["Tl", "1a", 0, 0, 0], ["C", "1b", 0.5, 0.5, 0.5]], "relaxed_in": "r²SCAN", "starting_structure": "a calculated one from the Materials Project"}, "ground_state": {"method": "r²SCAN", "program": "dft", "energy_above_hull_meV_per_atom": 0, "magnetic_order": "none"}, "notes_on_the_results": {"notes": ["In this method it is a semimetal, whose few free carriers depend on how the Fermi level is smeared. Their plasma energy comes out about 1.0 eV, which is too rough to count as a value, and the plasmon gets none either.", "Up to 8 eV, the mean ε₂ of the transitions between bands has local peaks of 21 at 1.9 eV, 20 at 3.2 eV and 5.0 at 7.2 eV. It is already over 1 at 0.3 eV, the lowest energy that is looked at, so no onset is given.", "Between 0.5 and 5 eV, a small sphere of it in water absorbs with its most prominent peak at 2.68 eV, where its cross-section for each volume is 14 μm² per μm³ and ε is 6.2 + 13i. By 5 eV that cross-section has risen further, to 65. The sphere's plasmon needs ε₁ near −3.5 and a small ε₂."]}, "run_times": {"this_property": ["r²SCAN single point with independent-particle optics (5 atoms, 9×9×9 k-mesh, 46 empty bands): 2.7 min on 4 vCPUs (AMD EPYC)."]}}